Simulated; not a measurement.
{"formula": "CuAsS2", "space_group": "Pna2_1", "property": "band gap", "method": {"name": "HSE06, without phonons or spin–orbit coupling, but for the values that name the coupling", "program": "dft", "known_error": "In our tests on 80 compounds of Cu or Ag, HSE06 missed the measured gap by 0.35 eV on average, and was usually too narrow."}, "notes": ["Coordinates of k are in the reciprocal axes of the conventional cell."], "caution": "The crystal's structure or ground state is in some doubt; see the notes after the results.", "values": {"band_gap_eV": 1.12, "gap_type": "direct", "valence_top_at": "Γ", "conduction_bottom_at": "Γ", "least_direct_gap_eV": 1.12, "band_gap_with_spin_orbit_eV": 1.11}, "structure": {"cell": {"a": 7.099, "b": 7.97, "c": 5.985}, "sites": [["Cu", "4a", 0.0396, 0.1261, 0], ["As", "4a", 0.1502, 0.6246, 0.0094], ["S", "4a", 0.0237, 0.1437, 0.3764], ["S", "4a", 0.1707, 0.6883, 0.3633]], "relaxed_in": "r²SCAN", "starting_structure": "a calculated one from the Alexandria database"}, "ground_state": {"method": "r²SCAN", "program": "dft", "energy_above_hull_meV_per_atom": 101, "band_gap_eV": 0.48, "magnetic_order": "none"}, "notes_on_the_results": {"notes": ["The valence bands are as high at a point near k = (0, 0.33, 0), to within 0.01 eV.", "The gap with spin–orbit coupling is HSE06's, less the 0.01 eV that the coupling takes from the gap in r²SCAN on this structure.", "The remaining notes are on the crystal's structure and ground state.", "Another structure of this formula, one built by analogy with a form of CuSbS₂, in space group Pnma, lies 45 meV per atom below the crystal."]}, "run_times": {"this_property": ["HSE06 single point with band energies (16 atoms, 54 k-points, bands at 3 k-points): 45 s on 16 vCPUs (Intel Xeon).", "r²SCAN+SOC single point with band energies (16 atoms, 48 k-points, with a search for the band edges over many further k-points): 2.1 min on 16 vCPUs (Intel Xeon).", "Together these used 45 vCPU-minutes.", "Of these, the runs added for a study of the band edges with spin–orbit coupling (methods run: r²SCAN+SOC) used 33 vCPU-minutes.", "A calculation may also rest on runs that weren't added for it."]}}